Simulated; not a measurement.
{"formula": "LaSeF", "space_group": "P6_3/mmc", "property": "point defect", "of": {"defect": "interstitial Se"}, "method": {"name": "r²SCAN supercell at one k-point, searched from several starting structures in PBEsol, relaxed in VASP, given its energies by single points in our DFT code, corrected for its size, and set against HSE06's band edges", "program": "VASP 6.6.1 for the supercells' structures, with our DFT code for their energies, our DFT code for the band edges and the permittivity, and pydefect 0.10.1 for the correction", "known_error": "This sort of defect wasn't checked systematically, but donors' levels deeper than 0.1 eV were 0.4 eV from measured ones on average, and anion vacancies' 0.6 eV; formation energies were 0.5 eV off for Schottky and Frenkel pairs, nearly all in halides, and a like calculation of neutral oxygen vacancies was 0.8 eV off. All those tests but the oxygen vacancies' had VASP's energies for the supercells, and not our DFT code's. The cells weren't relaxed again in our DFT code, which would usually change the energies only slightly. A capture's relaxation and emission peak are more sensitive to that."}, "notes": ["Charges from +2 to −2 were calculated, in a supercell of 48 atoms whose images lie 11.0 Å apart. There, at one mean-value k-point, away from Γ, VASP relaxed 22 defect structures with PBEsol, and then, with r²SCAN, the best at each charge that the defect held. A relaxation stops, often at its first step in the second functional, once it is predicted to gain under 4 meV more in the first or 8 meV in the second, and that gain is counted. One that runs out of steps may have up to 50 meV left. The size correction (after Kumagai and Oba) uses a static permittivity of 18 to 21 by axis.", "F₂ is taken as no richer than at 1000 K and 1 bar, and all else is at 0 K.", "The remaining notes are on the crystal's structure and ground state.", "The gap in r²SCAN is typically 20 to 30% too narrow, by our tests."], "caution": "Some of these results are doubtful; see the notes after them.", "structure": {"cell": {"a": 4.223, "c": 8.247}, "sites": [["La", "2c", "1/3", "2/3", 0.25], ["Se", "2a", 0, 0, 0], ["F", "2d", "1/3", "2/3", 0.75]], "relaxed_in": "r²SCAN", "starting_structure": "a calculated one from the Materials Project"}, "values": {"host_band_gap_eV": 2.63, "stable_charges": [2, 0], "further_charges_may_be_stable": true, "transition_levels": [{"charges": "+2/0", "above_valence_band_eV": 0.59, "below_conduction_band_eV": 2.04}], "formation_energy_with_fermi_level_at_valence_band_top_eV": {"+2": 1.25, "+1": 1.91, "0": 2.43}, "formation_energy_with_fermi_level_in_mid_gap_eV": 2.43, "growth_for_these_energies": {"favours_the_defect": "most", "chemical_potentials_from_elements_at_0_K_eV": {"Se": -0.15}, "in_equilibrium_with": ["solid La₂SeF₄ (structure by analogy)", "solid LaSe₂ from the Materials Project"]}, "opposite_growth": {"chemical_potentials_from_elements_at_0_K_eV": {"Se": -2.94}, "in_equilibrium_with": ["solid La₂SeF₄ (structure by analogy)", "solid LaSe from the Materials Project"], "adds_to_formation_energy_eV": 2.79}, "capture_of_a_carrier": {"charge_before": 2, "captures": "electron", "zero_phonon_line_eV": 1.97, "relaxation_energy_eV": 1.51, "mean_phonon_energy_meV": 16, "huang_rhys_factor": 95.6, "classical_barrier_to_nonradiative_capture_eV": 0.04, "emission_peak_if_radiative_eV": null, "emission_width_at_300_K_eV": null}}, "ground_state": {"method": "r²SCAN", "program": "our DFT code", "energy_above_hull_meV_per_atom": 0, "magnetic_order": "none"}, "notes_on_the_results": {"notes": ["Aligned by the mean electrostatic potential, HSE06's valence-band top lies 0.30 eV below r²SCAN's, and its conduction-band bottom 0.17 eV above r²SCAN's, whose gap is 2.16 eV with the supercell's settings. Unless it is said below, a deep level stays put while those edges move, so its depth changes by that edge's shift.", "The formation energies and levels are from single points in our DFT code with r²SCAN, at the same k-point, on the structures that VASP relaxed: the perfect cell's and the defect's at charges of +2, +1, 0 and −2. The elements' energies are our DFT code's too, as the chemical potentials are. The structures, the spins, the orbitals that decide which states count and the relaxation that follows a capture are VASP's. So are r²SCAN's own gap and band edges above.", "The level (+2/0) takes more than one electron at once, but there the charge +1 lies 0.06 eV higher, so near that a negative U isn't shown.", "At a charge of 0, it has 1 Se at 2.23 Å and 1 F at 2.61 Å, and one Se atom has moved 1.1 Å away from it. At a charge of +2, it has 3 Se at 2.49 to 2.52 Å, 1 F at 2.68 Å and 1 La at 2.87 Å, and one La atom has moved 0.9 Å away from it.", "From its element at 0 K, whatever else that would form, it costs 0.15 eV less.", "At a charge of +2 the defect can capture an electron from the conduction-band bottom, which frees 1.97 eV. The atoms then move, by 17.6 amu^½ Å in mass-weighted distance, and give 1.51 eV to phonons, so the emission peaks at 0.46 eV. Of that relaxation, 0.23 eV is the correction for the cell's size, mostly for the ions' polarisation beyond it. The motion and its forces are only those within the cell. By the forces that set off that motion, the phonons' mean energy is 16 meV, and so the Huang–Rhys factor is 96. That makes the band 0.36 eV wide at half its height in the cold, and 0.67 eV at 300 K. The two states' parabolas cross 0.04 eV up, which is the classical barrier to capture without light. Any error in HSE06's gap passes into these energies. This capture is at the level (+2/+1), 0.65 eV above the valence-band top and 1.97 eV below the conduction-band bottom. That isn't among the levels above, since the state at a charge of +1 misses being stable by 0.06 eV where it comes nearest. In that state, with one unpaired electron and 60% of the atoms' spin on three Se, it has 1 Se at 2.23 Å and 1 F at 2.68 Å, and one Se atom has moved 1.1 Å away from it. Stiff modes rule the phonons' mean energy, so the Huang–Rhys factor is a lower bound. By these energies so much of what the capture frees goes to phonons that it would hardly give light, so its peak and width are only for information. In our tests in GaN, this method's emission peaks were 0.15 to 0.9 eV too low.", "Much of the conduction-band bottom lies on La, whose 4f levels r²SCAN misplaces, so the defect's levels are less sure than usual.", "With the Fermi level at the valence-band top, the formation energy is 10.37 eV at a charge of −2. By these runs that charge is never stable, and in a larger cell the defect may not keep it.", "Each charge's spin was chosen at a k-point that splits degenerate levels, and in PBEsol unless another came close there, so a higher one may be the true one. Only its likeliest places were calculated, so a lower one may have been missed. Only the nearest neighbours are listed, so longer bonds may be left out. HSE06 often makes so wide a gap too narrow, by a few tenths of an eV or, in the widest, by over 2 eV, so levels may lie further from one edge or both than is given, and one just inside the true gap may be missed. The edges' error also passes into the formation energies of charged states, and of those with a shallow or localised carrier.", "The remaining notes are on the crystal's structure and ground state.", "Only estimates put some other structures of this formula higher, so one may still be lower. They rest partly on a stored DFT result in our DFT code's r²SCAN+D4, shifted by a fit to the scale of our DFT code's r²SCAN, and partly on structures that a learned potential relaxed, and DFT didn't."]}, "run_times": {"this_property": ["Our DFT code, r²SCAN single point, 6 runs: from 6 s (6 atoms, 108 k-points) to 86 s (49 atoms, 1 k-point, spin-polarised, charged cell) on 4 vCPUs, summing to 3.8 min.", "Our DFT code, HSE06 single point (6 atoms, 108 k-points): 20 s on 16 vCPUs (AMD EPYC).", "Our DFT code, r²SCAN single point with band energies (6 atoms, 196 k-points, bands at 4 k-points): 6 s on 4 vCPUs (AMD EPYC).", "Our DFT code, r²SCAN DFPT Γ-point phonons, permittivity and Born charges with their ground state (6 atoms, 196 k-points, further k-points of its own for the field's response): 24 s on 16 vCPUs (AMD EPYC).", "pydefect, finite-size charge corrections, 19 runs: 2 to 4 s each on 4 vCPUs, summing to 47 s.", "Its runs, timed or not, include those on the perfect crystal, and any on an element, but not those behind its hull of competing phases."]}}